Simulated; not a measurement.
{"formula": "PbGeS3", "space_group": "P2_1/c", "property": "Bader charges", "method": {"name": "r²SCAN+rVV10, with Bader's analysis of the density", "program": "our DFT code", "known_error": "In our tests on over 100 crystals, our DFT code's and VASP's mean charges of an element differed by 0.01 e in the median, and by about 0.3 e at most, in perchlorates, where our DFT code's match a calculation with all the electrons."}, "notes": ["Sites are numbered by element in the order of the structure's list, and are given only where an element's atoms differ by 0.05 e or more.", "A Bader charge is not an oxidation state: in a salt it's usually smaller, and in an alloy it also counts how the atoms share the space.", "Our own script averages the atoms' charges, and gives any maximum of the density on a bond between two like atoms of a non-metal or metalloid to those atoms.", "The values leave out spin–orbit coupling.", "The remaining notes are on the crystal's structure and ground state.", "The gap in r²SCAN+rVV10 is typically 20 to 30% too narrow, by our tests."], "caution": "The crystal's structure or ground state is in some doubt; see the notes after the results.", "structure": {"cell": {"a": 7.247, "b": 10.397, "c": 6.853, "beta": 105.4}, "sites": [["Pb", "4e", 0.1389, 0.0809, 0.2805], ["Ge", "4e", 0.3187, 0.7055, 0.4916], ["S", "4e", 0.0573, 0.6785, 0.9135], ["S", "4e", 0.2312, 0.5064, 0.4135], ["S", "4e", 0.4862, 0.2187, 0.6902]], "relaxed_in": "r²SCAN+rVV10", "starting_structure": "a calculated one from the Materials Project"}, "values": {"mean_charges_e": {"Pb": 1.12, "Ge": 1.42, "S": -0.85}, "charges_of_unlike_sites_e": {"S1": -0.89, "S2": -0.84, "S3": -0.81}, "mean_basin_volumes_Å3": {"Pb": 26.4, "Ge": 12.6, "S": 28.4}}, "ground_state": {"method": "r²SCAN+rVV10", "program": "our DFT code", "energy_above_hull_meV_per_atom": 0, "magnetic_order": "none"}, "notes_on_the_results": {"notes": ["The remaining notes are on the crystal's structure and ground state.", "Learned potentials relaxed some other structures of this formula and put them higher, and DFT didn't calculate them, so one may still be lower."]}, "run_times": {"this_property": ["Our DFT code, r²SCAN+rVV10 single point with Bader charges (20 atoms, 90 k-points): 21 s on 16 vCPUs (AMD EPYC)."]}}